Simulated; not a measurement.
{"formula": "Na3ErSc2Se6", "space_group": "C2/m", "property": "effective masses", "method": {"name": "r²SCAN without spin–orbit coupling or phonons, as the bare bands' conductivity masses, averaged over each edge's carriers at 300 K", "program": "Our DFT code and BoltzTraP2 26.3.1", "known_error": "We have no test with 4f electrons in the core, and in our tests against HSE06 with spin–orbit coupling, r²SCAN's mean masses were 8% off for the electrons of 12 semiconductors and 13% off for the holes of nine, which were mostly too light."}, "notes": ["A carrier's mass is the harmonic mean over directions.", "The distance to the next band is the least at one k-point, among the states within 0.1 eV of the edge.", "Real 4f levels, which are left out, can lie within the gap, and then take the place of a band edge.", "Coordinates of k are in the reciprocal axes of the conventional cell.", "The remaining notes are on the crystal's structure and ground state.", "Er is calculated as trivalent, with its 4f electrons held in the core, so their moment and levels are left out. Its PAW file is pslibrary's, regenerated with an added f projector that was set by agreement with VASP.", "The gap in r²SCAN is typically 20 to 30% too narrow, by our tests."], "values": {"electron_mass_mₑ": 0.7, "electron_masses_by_direction_mₑ": {"along b": 0.57, "at 4° from a": 0.62, "at 4° from the normal to the ab plane": 1.1}, "electron_density_of_states_mass_mₑ": 1.6, "effective_density_of_conduction_states_at_300_K_per_cm3": 5.3e+19, "conduction_bottom_at": "zone-boundary point k = (0, 1, 0)", "distance_to_the_next_conduction_band_eV": 0.19, "hole_mass_mₑ": 0.65, "hole_masses_by_direction_mₑ": {"along b": 0.45, "along a": 0.45, "normal to the ab plane": 4.3}, "hole_density_of_states_mass_mₑ": 1.4, "effective_density_of_valence_states_at_300_K_per_cm3": 4.1e+19, "valence_top_at": "Γ", "distance_to_the_next_valence_band_eV": 0.0}, "structure": {"cell": {"a": 6.897, "b": 11.948, "c": 7.266, "beta": 108.47}, "sites": [["Na", "2a", 0, 0, 0], ["Na", "4g", 0, 0.3351, 0], ["Er", "2d", 0, 0.5, 0.5], ["Sc", "4h", 0, 0.167, 0.5], ["Se", "4i", 0.2314, 0, 0.7227], ["Se", "8j", 0.2457, 0.3286, 0.7225]], "relaxed_in": "r²SCAN", "starting_structure": "a calculated one from the Alexandria database"}, "ground_state": {"method": "r²SCAN", "program": "our DFT code", "energy_above_hull_meV_per_atom": 4, "magnetic_order_without_4f_moments": "none"}, "notes_on_the_results": {"notes": ["Two bands meet at the valence top, to within 5 meV."]}, "run_times": {"this_property": ["Our DFT code, r²SCAN single point with band energies, 6 runs (12 atoms, 36 k-points): from 5 s (bands at 64 k-points) to 15 s (bands at 320 k-points) on 16 vCPUs (AMD EPYC), summing to 56 s.", "BoltzTraP2, band interpolation and Boltzmann transport (12 atoms, 6 bands, 689 irreducible k-points): 27 s on 4 vCPUs (Intel Xeon).", "Together these used 17 vCPU-minutes."]}}